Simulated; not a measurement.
{"title": "Electromigration barriers: the Si adatom on TaSi2(10-10)", "crystal": {"formula": "TaSi2", "structure": "C40", "space group": "P6_222 (180)", "r²SCAN conventional cell's edges in Å, and its angles": [4.777, 4.777, 6.557, 90.0, 90.0, 120.0]}, "face": "A bare cut whose top atoms have shifted to the lowest form that was found within its own cell, 0.13 J/m² under the relaxed ideal cut in r²SCAN. The learned potentials PET-MAD and PET-OMat proposed such forms, and DFT relaxed their lowest few. Such a form can have a whole layer shifted, or two atoms exchanged. There was no search for a wider reconstruction or for segregation. It has Si outermost. The face was chosen before that search, among relaxed ideal cuts. Of this plane's 6 cuts this was the lowest in r²SCAN, at the exact composition. Those cuts are all between whole layers. A face with only part of its top layer wasn't among them, and can be lower.", "method": "Plane-wave PAW DFT, in a periodic slab of 126 atoms, 9.1 Å thick, with its lowest layers held, about 15 Å of vacuum and a dipole correction, at the perfect crystal's lattice at 0 K, with no spin–orbit coupling or zero-point energy. The learned potential PET-MAD proposed the starting structures, and gives none of the values. Structures and vibrations are r²SCAN's, without spin, with 0.25 eV of Gaussian smearing and k-points about 0.23 Å⁻¹ apart. Energies are single points on an interpolated mesh that is twice as fine, extrapolated from 0.15 eV of smearing to none, each with a search for lower electronic and magnetic states at 0.39 Å⁻¹. PBEsol and RPBE take those structures, scaled to their own volumes of the crystal. The smooth cutoff's middle is 360 eV in r²SCAN and 360 eV in the others. In our usual cell, of 84 sites, the defect came too near its own image, so the whole search was repeated in this wider one. The runs below include every cell's, and our tests of size began from the usual cells. The chemical potentials come from a bulk cell of 162 sites. The vibrations of the saddle of hop 4, the saddle of hop 5, the saddle of hop 6 and the saddle of hop 8 were run separately, in 54 minutes on an H100, and aren't among its listed runs.", "lab_check": "This method missed its lab check. The main method differed from 11 measured barriers of a metal's own adatom, on faces of Al, Cu, Ir, Rh and W, by 22% on average (9 too high), and gave no value for 1 more. Our limit for passing is 20%. Vacancies, formation energies and compounds' faces are unchecked.", "our_tests": "In r²SCAN, on pure metals, larger slabs moved 47 defects' easiest barriers on average by 5% of their mean size (0.29 eV at most, and 8 by over 10%), their formation energies by 10% (0.22 eV, and 22), and 39 activation energies by 4% (0.28 eV, and 7). Denser k-points moved barriers and activation energies by under 1% on average, and δD's prefactor by up to twofold. Compounds' faces weren't tested so. A search can miss a lower form or route. ", "about": "As this defect travels it carries 1 Si atom with it. A migration barrier is the highest saddle of the lowest route found on which the defect advances without end, over the lowest form that has the same atoms, which needn't lie on that route. How much it carries depends on its number too, so the activation energy adds its formation energy, with atoms taken from or given to the bulk. That is an effective energy at 300 °C, with the chemical potentials that the bulk's single defects set at the exact composition. δD is its number per area in equilibrium, with its vibrations' entropy, times its diffusion coefficient and an atom's volume, on a terrace with no steps or thermal expansion. Neither δD nor the activation energy is given where it forms for under 0.15 eV in this slab, since a face with so cheap a defect wouldn't stay in this form. Rates are from classical harmonic transition-state theory, with the forms in equilibrium with each other, and are poor for barriers under about 0.15 eV. All methods use r²SCAN's vibrations of all the free atoms, in which any mode under 1.0 THz counts as that, but for a saddle's unstable one. Diffusion is that of a walk on the listed hops. A hop with no prefactor of its own takes that of r²SCAN's limiting one, and a form with no vibrations of its own takes the entropy of r²SCAN's lowest. The walk's count of parallel paths can be threefold off. The temperatures stand for a working chip, an accelerated test and the hottest step in making its wiring, at zero pressure. The current's force isn't calculated here. Lengths are in Å, volumes in Å³, charges in e and moments in μB. Directions have three indices. Bader charges are rough, and are left out where the program found their basins unstable. In r²SCAN the Si adatom on (10-10) rests at 0 K as Si vacancy and 2 × Si adatom, which is 0.55 eV lower, and its barrier counts from there.", "search": {"about": "The potential tried the extra atom's hops, alone and in exchange with a neighbour. The defect could have at most two further misplaced atoms or empty sites, within about 5 Å, and no deeper than 1.6 Å. It sought no saddle over 7 eV. r²SCAN screened the likely hops by single points, and refined the lowest routes by climbing-image elastic bands.", "on the potential": {"forms": 28, "elastic bands": 1520}, "in r²SCAN": {"single points": 47, "relaxations": 8, "elastic bands": 11}}, "supercell": [[14.3298, 0.0, 0.0], [4.7766, 13.1139, 0.0], [0.0, 0.0, 24.0]], "top layers of the clean face, in r²SCAN": {"Si": {"mean Bader charge": -0.34}}, "forms, with energies over each method's lowest": [{"form": 1, "energy, eV": {"r²SCAN": 0.0, "PBEsol": 0.0, "RPBE": 0.0}, "in r²SCAN": {"parts": [{"part": "Si vacancy", "site's depth under the top": 0.0, "neighbours": {"Si": "1 at 2.21, 1 at 2.36, 1 at 2.41, 2 at 2.46", "Ta": "2 at 3.00"}, "neighbours in the perfect cell": {"Si": "1 at 2.44, 1 at 2.49, 1 at 2.51, 1 at 2.60", "Ta": "2 at 2.97"}, "neighbours' mean Bader charges": {"Si": -0.38, "Ta": 0.96}}, {"part": "Si adatom", "straight beneath": "Si, 2.7 down", "neighbours": {"Si": "1 at 2.30, 1 at 2.44, 1 at 2.75", "Ta": "1 at 2.59, 1 at 2.75, 1 at 2.87"}, "Bader charge": -0.25}, {"part": "Si adatom", "height over the top": 1.01, "straight beneath": "no atom", "neighbours": {"Si": "1 at 2.30, 1 at 2.33, 1 at 2.38", "Ta": "1 at 2.89"}, "Bader charge": -0.11}], "the parts' distances from each other": [2.21, 4.22, 2.3], "other atoms far off any site, with that distance": [["Si", 1.56]], "structure": {"elements, in order": "Si36Ta18Si55Ta18", "positions": [[2.3883, 1.0928, 6.5], [1.2533, 3.2785, 7.1553], [3.5233, 5.4641, 7.1553], [15.5831, 5.4641, 8.4659], [3.5233, 3.2785, 8.4659], [2.3883, 1.0928, 9.1212], [7.1649, 1.0928, 6.5], [6.0299, 3.2785, 7.1553], [8.2999, 5.4641, 7.1553], [6.0299, 5.4641, 8.4659], [8.2999, 3.2785, 8.4659], [7.1649, 1.0928, 9.1212], [7.1649, 7.6497, 6.5], [6.0299, 9.8354, 7.1553], [8.2999, 12.021, 7.1553], [6.0299, 12.021, 8.4659], [8.2999, 9.8354, 8.4659], [7.1649, 7.6497, 9.1212], [11.9415, 1.0928, 6.5], [10.8065, 3.2785, 7.1553], [13.0765, 5.4641, 7.1553], [10.8065, 5.4641, 8.4659], [13.0765, 3.2785, 8.4659], [11.9415, 1.0928, 9.1212], [11.9415, 7.6497, 6.5], [10.8065, 9.8354, 7.1553], [13.0765, 12.021, 7.1553], [10.8065, 12.021, 8.4659], [13.0765, 9.8354, 8.4659], [11.9415, 7.6497, 9.1212], [16.7181, 7.6497, 6.5], [15.5831, 9.8354, 7.1553], [17.8531, 12.021, 7.1553], [15.5831, 12.021, 8.4659], [17.8531, 9.8354, 8.4659], [16.7181, 7.6497, 9.1212], [14.3298, 1.0928, 7.8106], [3.5825, 5.4641, 9.8789], [1.1942, 3.2785, 9.8789], [4.7766, 1.0928, 7.8106], [8.3591, 5.4641, 9.8789], [5.9708, 3.2785, 9.8789], [4.7766, 7.6497, 7.8106], [8.3591, 12.021, 9.8789], [5.9708, 9.8354, 9.8789], [9.5532, 1.0928, 7.8106], [13.1357, 5.4641, 9.8789], [10.7474, 3.2785, 9.8789], [9.5532, 7.6497, 7.8106], [13.1357, 12.021, 9.8789], [10.7474, 9.8354, 9.8789], [14.3298, 7.6497, 7.8106], [17.9123, 12.021, 9.8789], [15.524, 9.8354, 9.8789], [14.3442, 1.0932, 10.554], [3.619, 3.2757, 11.3065], [15.4807, 5.4496, 11.3099], [3.6877, 5.4906, 12.6068], [15.4689, 3.2817, 12.7463], [14.3159, 1.1128, 13.135], [2.4974, 1.0845, 14.8244], [14.3743, 1.1155, 15.5805], [3.6588, 5.5465, 15.3472], [4.777, 1.0881, 10.6074], [8.4109, 3.2838, 11.2941], [5.926, 5.4694, 11.2799], [8.4174, 5.4506, 12.5979], [5.8722, 3.2487, 12.6238], [4.7528, 1.0654, 13.2685], [7.046, 1.0861, 14.6983], [5.7573, 3.0539, 15.3639], [8.5552, 5.5919, 15.3649], [4.778, 7.6551, 10.6172], [8.4034, 9.8326, 11.311], [5.9294, 11.9985, 11.3159], [8.4384, 12.0216, 12.6053], [5.904, 9.8118, 12.7585], [4.7458, 7.6645, 13.2531], [7.0194, 7.6747, 14.843], [5.4921, 6.5323, 16.4454], [8.4455, 12.0583, 15.181], [9.5552, 1.0922, 10.5491], [13.1991, 3.289, 11.312], [10.7006, 5.449, 11.3093], [13.2306, 5.4829, 12.5949], [10.6972, 3.2753, 12.7307], [9.5365, 1.114, 13.1253], [11.8761, 1.1647, 14.7308], [9.5047, 1.0953, 15.6169], [13.2129, 5.5323, 15.2938], [9.5497, 7.6525, 10.5627], [13.1926, 9.8422, 11.3129], [10.7011, 12.0024, 11.323], [13.1972, 12.0315, 12.6029], [10.6822, 9.8036, 12.7465], [9.5326, 7.6324, 13.1547], [11.917, 7.6834, 14.734], [9.5632, 7.7673, 15.6283], [13.2137, 12.042, 15.3232], [14.3401, 7.6508, 10.5534], [3.6326, 9.8473, 11.3152], [15.4676, 12.0065, 11.3068], [17.9742, 12.0606, 12.5718], [15.4732, 9.8296, 12.7393], [14.327, 7.6612, 13.1337], [16.8461, 7.708, 14.771], [14.3963, 7.6599, 15.5853], [17.9633, 12.1232, 15.3078], [6.8741, 4.605, 16.6432], [2.3785, 1.0829, 11.9768], [15.5937, 5.558, 13.9788], [3.5662, 3.3088, 14.0138], [7.1603, 1.1055, 11.953], [6.0616, 5.4186, 13.9941], [8.282, 3.2577, 14.0097], [7.1494, 7.6531, 11.979], [5.9921, 12.0746, 13.9749], [8.2826, 9.7843, 13.9984], [11.9241, 1.1092, 11.9508], [10.8178, 5.506, 13.985], [13.1085, 3.2767, 14.0003], [11.9333, 7.6493, 11.9612], [10.799, 12.0169, 13.9919], [13.1171, 9.8147, 14.0081], [16.7075, 7.6433, 11.9609], [15.5618, 12.0959, 13.9721], [17.8682, 9.9143, 13.9791]]}}}, {"form": 2, "energy, eV": {"r²SCAN": 0.11, "PBEsol": 0.03, "RPBE": 0.11}, "in r²SCAN": {"parts": [{"part": "Si vacancy", "site's depth under the top": 0.0}, {"part": "Si adatom", "height over the top": -0.29, "straight beneath": "Si, 2.7 down", "neighbours": {"Si": "1 at 2.25, 1 at 2.47, 1 at 2.71", "Ta": "1 at 2.57, 1 at 2.74, 1 at 2.82"}}, {"part": "Si adatom", "height over the top": 0.97, "straight beneath": "no atom", "neighbours": {"Si": "1 at 2.25, 1 at 2.27", "Ta": "1 at 2.91"}}], "the parts' distances from each other": [2.24, 4.19, 2.25], "its vibrations' entropy over form 1's, in k": 0.0, "its share of these defects at 300 °C": 0.11}}, {"form": 3, "energy, eV": {"r²SCAN": 0.55, "PBEsol": 0.32, "RPBE": 0.52}, "in r²SCAN": {"parts": [{"part": "Si adatom", "height over the top": 0.12, "straight beneath": "Si, 3.1 down", "neighbours": {"Si": "1 at 2.42, 1 at 2.64, 1 at 3.10", "Ta": "1 at 2.82, 2 at 2.90"}}]}}, {"form": 4, "energy, eV": {"r²SCAN": 0.7, "PBEsol": 0.57, "RPBE": 0.65}, "in r²SCAN": {"parts": [{"part": "Si vacancy", "site's depth under the top": 0.0}, {"part": "Si adatom", "height over the top": 1.03, "straight beneath": "no atom", "neighbours": {"Si": "1 at 2.25, 1 at 2.31", "Ta": "1 at 2.92"}}, {"part": "Si adatom", "height over the top": -0.42, "straight beneath": "Si, 2.6 down", "neighbours": {"Si": "1 at 2.25, 1 at 2.39, 1 at 2.63, 1 at 2.86", "Ta": "1 at 2.60, 2 at 2.75"}}], "the parts' distances from each other": [3.56, 2.17, 2.25]}}, {"form": 5, "energy, eV": {"r²SCAN": 0.78, "PBEsol": 0.4, "RPBE": 0.7}, "in r²SCAN": {"parts": [{"part": "Si vacancy", "site's depth under the top": 0.0}, {"part": "Si adatom", "height over the top": -0.46, "straight beneath": "Si, 2.6 down", "neighbours": {"Si": "1 at 2.43, 1 at 2.58, 1 at 2.94", "Ta": "1 at 2.54, 1 at 2.66, 1 at 2.70"}}, {"part": "Si adatom", "height over the top": 0.12, "straight beneath": "Si, 3.1 down", "neighbours": {"Si": "1 at 2.43, 1 at 2.70, 1 at 3.09", "Ta": "1 at 2.82, 2 at 2.90"}}], "the parts' distances from each other": [2.31, 4.15, 4.68]}}, {"form": 6, "energy, eV": {"r²SCAN": 1.01, "PBEsol": 0.96, "RPBE": 0.89}, "in r²SCAN": {"parts": [{"part": "Si adatom", "height over the top": 1.21, "straight beneath": "no atom", "neighbours": {"Si": "1 at 2.29, 1 at 2.35", "Ta": "1 at 2.91"}}]}}, {"form": 7, "energy, eV": {"r²SCAN": 1.02, "PBEsol": 0.75, "RPBE": 0.91}, "in r²SCAN": {"parts": [{"part": "Si vacancy", "site's depth under the top": 0.0}, {"part": "Si adatom", "height over the top": -0.45, "straight beneath": "Si, 2.6 down", "neighbours": {"Si": "1 at 2.43, 1 at 2.58, 1 at 2.94", "Ta": "1 at 2.54, 1 at 2.65, 1 at 2.71"}}, {"part": "Si adatom", "height over the top": 0.52, "straight beneath": "no atom", "neighbours": {"Si": "1 at 2.35, 1 at 3.24", "Ta": "2 at 2.72"}}], "the parts' distances from each other": [2.31, 4.04, 4.08]}}, {"form": 8, "energy, eV": {"r²SCAN": 1.08, "PBEsol": 0.98, "RPBE": 1.02}, "in r²SCAN": {"parts": [{"part": "Si vacancy", "site's depth under the top": 0.0}, {"part": "Si adatom", "height over the top": 0.71, "straight beneath": "no atom", "neighbours": {"Si": "2 at 2.30, 1 at 2.51", "Ta": "1 at 2.73"}}, {"part": "Si adatom", "height over the top": -0.34, "straight beneath": "Si, 2.7 down", "neighbours": {"Si": "1 at 2.30, 1 at 2.44, 1 at 2.70, 1 at 3.00", "Ta": "1 at 2.60, 1 at 2.71, 1 at 2.77"}}], "dumbbell": "Si and Si share Si's site, 2.30 Å apart.", "the parts' distances from each other": [3.82, 2.27, 2.3], "other atoms far off any site, with that distance": [["Si", 1.4]]}}], "hops, with energies likewise": [{"hop": 1, "from form": 2, "to form": 4, "moves": ["Si goes 1.91 Å"], "saddle, eV": {"r²SCAN": 0.81, "PBEsol": 0.62, "RPBE": 0.72}}, {"hop": 2, "from form": 5, "to form": 7, "moves": ["Si goes 1.19 Å"], "saddle, eV": {"r²SCAN": 1.06, "PBEsol": 0.68, "RPBE": 0.93}}, {"hop": 3, "from form": 8, "to form": 4, "moves": ["Si goes 1.37 Å, from off the sites to Si's site"], "saddle, eV": {"r²SCAN": 1.1, "PBEsol": 0.95, "RPBE": 1.0}}, {"hop": 4, "from form": 3, "to form": 5, "moves": ["Si goes 2.35 Å, from Si's site to off the sites"], "saddle, eV": {"r²SCAN": 1.32, "PBEsol": 0.97, "RPBE": 1.18}, "r²SCAN Vineyard prefactor from form 1, THz": 64.0}, {"hop": 5, "from form": 2, "to form": 3, "moves": ["Si goes 2.25 Å, from off the sites to Si's site", "Si goes 1.88 Å"], "saddle, eV": {"r²SCAN": 1.31, "PBEsol": 1.02, "RPBE": 1.15}, "r²SCAN Vineyard prefactor from form 1, THz": 52.0}, {"hop": 6, "from form": 6, "to form": 3, "moves": ["Si goes 3.07 Å"], "saddle, eV": {"r²SCAN": 1.29, "PBEsol": 1.18, "RPBE": 1.16}, "r²SCAN Vineyard prefactor from form 1, THz": 30.0}, {"hop": 7, "from form": 3, "to form": 3, "moves": ["Si goes 4.78 Å"], "saddle, eV": {"r²SCAN": 1.37, "PBEsol": 1.26, "RPBE": 1.23}, "r²SCAN Vineyard prefactor from form 1, THz": 35.0}, {"hop": 8, "from form": 8, "to form": 7, "moves": ["Si goes 1.7 Å, from off the sites to Si's site", "Si goes 1.05 Å"], "saddle, eV": {"r²SCAN": 1.43, "PBEsol": 1.18, "RPBE": 1.28}, "r²SCAN Vineyard prefactor from form 1, THz": 93.0}, {"hop": 9, "from form": 3, "to form": 6, "moves": ["Si goes 2.18 Å, from Si's site to off the sites", "Si goes 2.15 Å, from off the sites to Si's site"], "saddle, eV": {"r²SCAN": 1.43, "PBEsol": 1.23, "RPBE": 1.27}, "r²SCAN Vineyard prefactor from form 1, THz": 30.0}], "directions": {"along [010]": {"the hops in one period of r²SCAN's route, each in some orientation and sense": [7], "limiting hop": {"r²SCAN": 7, "PBEsol": 8, "RPBE": 7}, "migration barrier, eV": {"r²SCAN": 1.37, "PBEsol": 1.18, "RPBE": 1.23, "spread": "0.19 eV, or 15% of their mean size"}, "form 1 isn't on this route, whose barrier from its own lowest form is, in eV": {"r²SCAN": 0.82, "PBEsol": 0.94, "RPBE": 0.72}, "each method's limiting saddle over the plain Si adatom on (10-10), eV": {"r²SCAN": 0.82, "PBEsol": 0.85, "RPBE": 0.72}, "rates": {"r²SCAN unstable mode, i THz": 2.8, "r²SCAN Vineyard prefactor from form 1, in the fixed cell, THz": 35.0, "prefactor in a method with another limiting hop or lowest form, from r²SCAN's vibrations of those, as used, THz": {"PBEsol": 93.0}, "log10 of the passages over one such saddle each way, per second, over the number of defects in the lowest form": {"100 °C": {"r²SCAN": -4.9, "PBEsol": -1.9, "RPBE": -3.1, "spread": 3.0}, "300 °C": {"r²SCAN": 1.5, "PBEsol": 3.6, "RPBE": 2.7, "spread": 2.1}, "400 °C": {"r²SCAN": 3.3, "PBEsol": 5.2, "RPBE": 4.3, "spread": 1.9}}}, "log10 of the defect's own diffusion coefficient at 300 °C, in cm²/s": {"r²SCAN": -13.0, "PBEsol": -11.2, "RPBE": -11.7}, "limiting saddle, in r²SCAN": {"moving atoms": [{"element": "Si", "off the straight line": 0.89, "neighbours": {"Si": "1 at 2.36, 1 at 2.59", "Ta": "1 at 2.62"}, "Bader charge": -0.05}], "structure": {"elements, in order": "Si36Ta18Si55Ta18", "positions": [[2.3883, 1.0928, 6.5], [1.2533, 3.2785, 7.1553], [3.5233, 5.4641, 7.1553], [15.5831, 5.4641, 8.4659], [3.5233, 3.2785, 8.4659], [2.3883, 1.0928, 9.1212], [7.1649, 1.0928, 6.5], [6.0299, 3.2785, 7.1553], [8.2999, 5.4641, 7.1553], [6.0299, 5.4641, 8.4659], [8.2999, 3.2785, 8.4659], [7.1649, 1.0928, 9.1212], [7.1649, 7.6497, 6.5], [6.0299, 9.8354, 7.1553], [8.2999, 12.021, 7.1553], [6.0299, 12.021, 8.4659], [8.2999, 9.8354, 8.4659], [7.1649, 7.6497, 9.1212], [11.9415, 1.0928, 6.5], [10.8065, 3.2785, 7.1553], [13.0765, 5.4641, 7.1553], [10.8065, 5.4641, 8.4659], [13.0765, 3.2785, 8.4659], [11.9415, 1.0928, 9.1212], [11.9415, 7.6497, 6.5], [10.8065, 9.8354, 7.1553], [13.0765, 12.021, 7.1553], [10.8065, 12.021, 8.4659], [13.0765, 9.8354, 8.4659], [11.9415, 7.6497, 9.1212], [16.7181, 7.6497, 6.5], [15.5831, 9.8354, 7.1553], [17.8531, 12.021, 7.1553], [15.5831, 12.021, 8.4659], [17.8531, 9.8354, 8.4659], [16.7181, 7.6497, 9.1212], [14.3298, 1.0928, 7.8106], [3.5825, 5.4641, 9.8789], [1.1942, 3.2785, 9.8789], [4.7766, 1.0928, 7.8106], [8.3591, 5.4641, 9.8789], [5.9708, 3.2785, 9.8789], [4.7766, 7.6497, 7.8106], [8.3591, 12.021, 9.8789], [5.9708, 9.8354, 9.8789], [9.5532, 1.0928, 7.8106], [13.1357, 5.4641, 9.8789], [10.7474, 3.2785, 9.8789], [9.5532, 7.6497, 7.8106], [13.1357, 12.021, 9.8789], [10.7474, 9.8354, 9.8789], [14.3298, 7.6497, 7.8106], [17.9123, 12.021, 9.8789], [15.524, 9.8354, 9.8789], [14.3353, 1.0927, 10.5549], [3.6316, 3.28, 11.2878], [15.4707, 5.4481, 11.3133], [3.6484, 5.4654, 12.6028], [15.4584, 3.272, 12.7304], [14.3162, 1.0923, 13.1384], [2.3646, 1.1224, 14.7372], [14.3389, 1.095, 15.6238], [3.6209, 5.5652, 15.4338], [4.788, 1.0885, 10.5583], [8.4141, 3.2849, 11.3084], [5.9196, 5.4512, 11.3155], [8.4157, 5.4705, 12.6013], [5.9203, 3.2758, 12.7128], [4.7641, 1.0943, 13.1404], [7.0921, 1.1291, 14.7401], [4.7718, 1.2299, 15.6572], [8.407, 5.5067, 15.3049], [4.779, 7.6501, 10.559], [8.409, 9.8433, 11.3088], [5.9256, 12.0037, 11.3137], [8.4302, 12.0261, 12.6031], [5.9154, 9.8254, 12.7353], [4.7654, 7.6484, 13.1515], [7.1169, 7.6705, 14.7195], [4.804, 7.7017, 15.627], [8.445, 12.0996, 15.2707], [9.5581, 1.0931, 10.5572], [13.1882, 3.2844, 11.3102], [10.6955, 5.446, 11.3155], [13.1963, 5.4718, 12.6015], [10.691, 3.2669, 12.7451], [9.5382, 1.0937, 13.1454], [11.8922, 1.1309, 14.7283], [9.5443, 1.1019, 15.632], [13.1919, 5.5089, 15.3062], [9.5557, 7.6511, 10.5549], [13.1891, 9.8419, 11.3096], [10.7005, 12.0028, 11.3102], [13.2041, 12.0288, 12.5973], [10.6885, 9.8186, 12.7329], [9.5353, 7.6472, 13.1368], [11.8882, 7.6857, 14.7222], [9.5415, 7.6524, 15.6273], [13.1861, 12.0695, 15.3023], [14.334, 7.651, 10.5574], [3.6348, 9.8422, 11.3121], [15.4766, 12.0028, 11.3152], [17.979, 12.0289, 12.6004], [15.4684, 9.8259, 12.7419], [14.3101, 7.651, 13.1412], [16.6446, 7.7033, 14.7322], [14.3143, 7.6565, 15.6325], [17.9776, 12.0706, 15.307], [4.0417, 3.5407, 16.5631], [2.3786, 1.0889, 11.9529], [15.5577, 5.5142, 13.9885], [3.5561, 3.2757, 14.0048], [7.1532, 1.0959, 11.9639], [5.9896, 5.4982, 14.0001], [8.3233, 3.2572, 13.9979], [7.1559, 7.6565, 11.9512], [6.0272, 12.0723, 13.9843], [8.3251, 9.8116, 13.9974], [11.931, 1.0963, 11.9565], [10.7804, 5.5123, 13.9912], [13.105, 3.2616, 14.001], [11.9296, 7.6536, 11.9566], [10.7912, 12.0505, 13.9709], [13.0992, 9.8199, 14.0011], [16.708, 7.6506, 11.9666], [15.5643, 12.0699, 13.9895], [17.8842, 9.8226, 14.0038]]}}}, "across [010]": {"the hops in one period of r²SCAN's route, each in some orientation and sense": [9, 6], "limiting hop": {"r²SCAN": 9, "PBEsol": 9, "RPBE": 9}, "migration barrier, eV": {"r²SCAN": 1.43, "PBEsol": 1.23, "RPBE": 1.27, "spread": "0.20 eV, or 16% of their mean size"}, "form 1 isn't on this route, whose barrier from its own lowest form is, in eV": {"r²SCAN": 0.88, "PBEsol": 0.9, "RPBE": 0.76}, "rates": {"r²SCAN unstable mode, i THz": 3.1, "r²SCAN Vineyard prefactor from form 1, in the fixed cell, THz": 30.0, "log10 of the passages over one such saddle each way, per second, over the number of defects in the lowest form": {"100 °C": {"r²SCAN": -5.8, "PBEsol": -3.1, "RPBE": -3.7, "spread": 2.7}, "300 °C": {"r²SCAN": 0.9, "PBEsol": 2.7, "RPBE": 2.3, "spread": 1.8}, "400 °C": {"r²SCAN": 2.8, "PBEsol": 4.3, "RPBE": 3.9, "spread": 1.5}}}, "log10 of the defect's own diffusion coefficient at 300 °C, in cm²/s": {"r²SCAN": -13.5, "PBEsol": -12.0, "RPBE": -12.2}, "limiting saddle, in r²SCAN": {"moving atoms": [{"element": "Si", "off the straight line": 0.29, "neighbours": {"Si": "1 at 2.35, 1 at 2.50, 1 at 2.76", "Ta": "1 at 2.74"}, "Bader charge": -0.02}, {"element": "Si", "off the straight line": 0.23, "neighbours": {"Si": "1 at 2.42, 1 at 2.50, 1 at 2.66, 1 at 3.00", "Ta": "1 at 2.54"}, "Bader charge": -0.17}], "structure": {"elements, in order": "Si36Ta18Si55Ta18", "positions": [[2.3883, 1.0928, 6.5], [1.2533, 3.2785, 7.1553], [3.5233, 5.4641, 7.1553], [15.5831, 5.4641, 8.4659], [3.5233, 3.2785, 8.4659], [2.3883, 1.0928, 9.1212], [7.1649, 1.0928, 6.5], [6.0299, 3.2785, 7.1553], [8.2999, 5.4641, 7.1553], [6.0299, 5.4641, 8.4659], [8.2999, 3.2785, 8.4659], [7.1649, 1.0928, 9.1212], [7.1649, 7.6497, 6.5], [6.0299, 9.8354, 7.1553], [8.2999, 12.021, 7.1553], [6.0299, 12.021, 8.4659], [8.2999, 9.8354, 8.4659], [7.1649, 7.6497, 9.1212], [11.9415, 1.0928, 6.5], [10.8065, 3.2785, 7.1553], [13.0765, 5.4641, 7.1553], [10.8065, 5.4641, 8.4659], [13.0765, 3.2785, 8.4659], [11.9415, 1.0928, 9.1212], [11.9415, 7.6497, 6.5], [10.8065, 9.8354, 7.1553], [13.0765, 12.021, 7.1553], [10.8065, 12.021, 8.4659], [13.0765, 9.8354, 8.4659], [11.9415, 7.6497, 9.1212], [16.7181, 7.6497, 6.5], [15.5831, 9.8354, 7.1553], [17.8531, 12.021, 7.1553], [15.5831, 12.021, 8.4659], [17.8531, 9.8354, 8.4659], [16.7181, 7.6497, 9.1212], [14.3298, 1.0928, 7.8106], [3.5825, 5.4641, 9.8789], [1.1942, 3.2785, 9.8789], [4.7766, 1.0928, 7.8106], [8.3591, 5.4641, 9.8789], [5.9708, 3.2785, 9.8789], [4.7766, 7.6497, 7.8106], [8.3591, 12.021, 9.8789], [5.9708, 9.8354, 9.8789], [9.5532, 1.0928, 7.8106], [13.1357, 5.4641, 9.8789], [10.7474, 3.2785, 9.8789], [9.5532, 7.6497, 7.8106], [13.1357, 12.021, 9.8789], [10.7474, 9.8354, 9.8789], [14.3298, 7.6497, 7.8106], [17.9123, 12.021, 9.8789], [15.524, 9.8354, 9.8789], [14.3311, 1.0929, 10.5758], [3.6404, 3.2844, 11.3054], [15.478, 5.459, 11.2999], [3.6388, 5.4587, 12.6023], [15.4687, 3.2713, 12.6301], [14.3677, 1.104, 13.2005], [2.4643, 0.986, 14.6152], [14.911, 0.0668, 16.4048], [3.6374, 5.5216, 15.3172], [4.7893, 1.0905, 10.5459], [8.4156, 3.2861, 11.3143], [5.9189, 5.4463, 11.3151], [8.4173, 5.4735, 12.5984], [5.9079, 3.2666, 12.7556], [4.766, 1.1013, 13.124], [7.1259, 1.1358, 14.7205], [4.7594, 1.0401, 15.6655], [8.4003, 5.5174, 15.3038], [4.7746, 7.6513, 10.5556], [8.4084, 9.8379, 11.3021], [5.916, 12.0049, 11.3161], [8.4307, 12.0155, 12.5947], [5.8895, 9.8021, 12.7316], [4.7506, 7.6319, 13.1407], [7.0982, 7.6837, 14.7202], [4.7538, 7.6689, 15.6302], [8.457, 11.995, 15.3468], [9.5672, 1.0922, 10.56], [13.1845, 3.2748, 11.2975], [10.6928, 5.4461, 11.3129], [13.1998, 5.4824, 12.5806], [10.6869, 3.2674, 12.7491], [9.5492, 1.0988, 13.1459], [11.9871, 1.0994, 14.8144], [9.5893, 1.0874, 15.6113], [13.1314, 5.5826, 15.2923], [9.5565, 7.6512, 10.5496], [13.1921, 9.8445, 11.3111], [10.7042, 12.0051, 11.3098], [13.2016, 12.0369, 12.5963], [10.6912, 9.8292, 12.7312], [9.5313, 7.6533, 13.1281], [11.8636, 7.7087, 14.7103], [9.5268, 7.6638, 15.6205], [13.2069, 12.0712, 15.2951], [14.3311, 7.6554, 10.558], [3.625, 9.8412, 11.3107], [15.4861, 12.0077, 11.3145], [18.002, 12.0195, 12.6425], [15.4659, 9.8278, 12.7389], [14.3106, 7.6407, 13.1503], [16.6351, 7.6542, 14.7322], [14.308, 7.6691, 15.6469], [17.9343, 11.9955, 15.3945], [0.6632, 2.3746, 15.4489], [2.3927, 1.0919, 11.9178], [15.543, 5.4519, 13.9894], [3.4758, 3.2597, 14.0211], [7.1519, 1.1051, 11.9542], [5.9951, 5.5053, 13.9891], [8.3327, 3.2602, 14.0068], [7.1497, 7.6524, 11.9512], [6.0283, 12.0074, 14.0252], [8.3271, 9.8037, 13.9911], [11.9514, 1.0855, 11.9916], [10.7651, 5.5305, 13.9741], [13.1299, 3.3172, 14.0096], [11.9264, 7.6577, 11.9484], [10.796, 12.0774, 13.9796], [13.1039, 9.8245, 13.9984], [16.7026, 7.6493, 11.9628], [15.5772, 12.0788, 13.984], [17.8562, 9.7866, 13.9997]]}}}}, "in a cell of 84 sites, which isn't used": {"effective formation energy, eV": {"r²SCAN": -0.15, "PBEsol": -0.08, "RPBE": -0.14}, "migration barrier, eV": {"along [010]": {"r²SCAN": 1.24, "PBEsol": 1.08, "RPBE": 1.09}, "across [010]": {"r²SCAN": 1.31, "PBEsol": 1.18, "RPBE": 1.15}}}, "for reference, copper's adatom on (111), calculated alike": {"migration barrier, eV": {"r²SCAN": 0.05, "PBEsol": 0.05, "RPBE": 0.05}, "activation energy, with its formation, eV": {"r²SCAN": 0.94, "PBEsol": 0.99, "RPBE": 0.75}}, "doubts": ["Some of these results are doubtful; see the notes after them."], "notes_on_the_results": {"doubts": ["The potential's search left paths untried or unsettled that might be lower across [010].", "In r²SCAN the Si adatom on (10-10) forms for under 0.15 eV, so in equilibrium this face wouldn't stay in this form."]}, "run_times": ["r²SCAN relaxation of the crystal, and its stresses in each functional, in the DFT code (9 atoms): 90 s on 16 vCPUs (AMD EPYC).", "r²SCAN relaxation of the clean face in the DFT code (21 atoms): 18 s on 16 vCPUs (Intel Xeon).", "r²SCAN relaxation, 8 runs (84 to 127 atoms): 75 to 168 s each on 16 vCPUs (AMD EPYC, Intel Xeon, Intel Xeon 6975P-C).", "r²SCAN single point, with a search for lower electronic states, in the DFT code, 3 runs (84 to 127 atoms): 20 to 25 s each on one H100.", "PBEsol single point, with a search for lower electronic states, in the DFT code, 39 runs (84 to 127 atoms): 112 to 597 s each on 16 vCPUs (AMD EPYC, AMD EPYC 9755, Intel Xeon, Intel Xeon 6975P-C).", "RPBE single point, with a search for lower electronic states, in the DFT code, 3 runs (84 to 127 atoms): 16 to 17 s each on one H100.", "r²SCAN vibrations in the DFT code (84 atoms): 6,706 s on 16 vCPUs (Intel Xeon).", "search for forms and paths on a learned potential, 2 runs (85 to 127 atoms): 3,439 to 6,233 s each on 16 vCPUs (AMD EPYC, Intel Xeon).", "r²SCAN single points on proposed structures in the DFT code, 14 runs (85 to 127 atoms): 107 to 463 s each on 16 vCPUs (AMD EPYC, Intel Xeon, Intel Xeon 6975P-C, Intel Xeon Platinum 8488C).", "r²SCAN climbing-image elastic band in the DFT code, 7 runs (85 to 127 atoms): 343 to 761 s each on 16 vCPUs (AMD EPYC, AMD EPYC 9755).", "r²SCAN relaxation, 11 runs (85 to 127 atoms): 10 to 19 s each on one H100.", "r²SCAN climbing-image elastic band in the DFT code, 20 runs (85 to 127 atoms): 22 to 59 s each on one H100.", "r²SCAN single point, with a search for lower electronic states, in the DFT code, 38 runs (85 to 127 atoms): 228 to 1,059 s each on 16 vCPUs (AMD EPYC, AMD EPYC 9755, Intel Xeon, Intel Xeon 6975P-C, Intel Xeon Platinum 8488C).", "RPBE single point, with a search for lower electronic states, in the DFT code, 38 runs (85 to 127 atoms): 114 to 992 s each on 16 vCPUs (AMD EPYC, AMD EPYC 9755, Intel Xeon, Intel Xeon 6975P-C).", "r²SCAN vibrations, for some of the atoms, in the DFT code, 17 runs (85 to 127 atoms): 90 to 175 s each on one H100.", "r²SCAN vibrations, for some of the atoms, in the DFT code, 19 runs (85 to 127 atoms): 1,940 to 18,438 s each on 16 vCPUs (AMD EPYC, Intel Xeon, Intel Xeon 6975P-C).", "PBEsol single point, with a search for lower electronic states, in the DFT code, 2 runs (126 to 127 atoms): 16 to 17 s each on one H100.", "r²SCAN vibrations in the DFT code (126 atoms): 137 s on one H100.", "search for forms and paths on a learned potential (127 atoms): 3,550 s on 32 vCPUs (AMD EPYC).", "r²SCAN single points on proposed structures in the DFT code, 2 runs (127 atoms): 16 s each on one H100."]}